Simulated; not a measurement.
{"formula": "Ca5Au2", "space_group": "C2/c", "property": "orbital make-up of the electronic states", "method": {"name": "r²SCAN, with Löwdin's projections of the states", "program": "our DFT code", "known_error": "In our tests on 61 crystals, our DFT code and VASP agreed within 0.05 eV on a centre and 1 point on a share nine times in ten, but another choice of orbitals often changes a share by 10 to 60% of itself, and typically moves a centre by 0.1 eV, or by 0.3 for an early metal's d and 0.7 for a metal's p."}, "notes": ["Our DFT code projects the states on free atoms' orbitals, made orthogonal by Löwdin's method, and our own script averages over energy, so counts and shares are approximate.", "A shell's centre is the mean energy of the middle 80% of its filled states, over all its element's atoms, and its marks are the means around their 10% and 90% points. Its count includes its share of the bonds, so a formally empty shell has one too.", "Energies are from the Fermi level, and states are counted down to −12 eV. A shell may have gaps between its marks, so its centre is a mean and needn't be a level. Weight in a distant band can pull a mark far out, and the centre too.", "Densities of states are of both spins, and are converged to about 5%, except beside narrow peaks and in dips. Those at the Fermi level are averaged over about 0.1 eV, so beside a steep edge they take in its tail.", "The empty d shell of Ca is projected on for the shares, and not for the counts.", "The d shell of Ca is wide enough to take in part of the neighbours' states, so its weight at the Fermi level can be too high.", "These states are calculated without spin–orbit coupling, which would split Au 5d."], "caution": "Some of these results are doubtful; see the notes after them.", "structure": {"cell": {"a": 16.781, "b": 6.917, "c": 7.717, "beta": 97.73}, "sites": [["Ca", "4e", 0, 0.0744, 0.25], ["Ca", "8f", 0.0911, 0.3945, 0.921], ["Ca", "8f", 0.2178, 0.0799, 0.3162], ["Au", "8f", 0.1107, 0.2087, 0.5817]], "relaxed_in": "r²SCAN", "starting_structure": "a measured one from the Crystallography Open Database"}, "values": {"filled_shells": {"Au 5d": {"electrons_per_atom": 9.9, "centre_eV": -4.9, "lower_mark_eV": -5.1, "upper_mark_eV": -4.8}}, "states_at_the_fermi_level_per_eV_per_atom": 0.76, "mean_states_per_eV_per_atom_in_ranges_from_the_fermi_level": {"−1.5 to 0 eV": 0.47, "−0.3 to 0 eV": 0.64, "0 to 0.3 eV": 0.89, "0 to 1.5 eV": 1.01}, "shares_at_the_fermi_level_percent": {"Ca 3d": 56, "Au 5d": 1, "the rest": 43}, "states_at_the_fermi_level_per_eV_per_atom_of_its_element": {"Ca 3d": 0.6, "Au 5d": 0.036}}, "ground_state": {"method": "r²SCAN", "program": "our DFT code", "energy_above_hull_meV_per_atom": 0, "magnetic_order": "none"}, "notes_on_the_results": {"notes": ["Within 1.5 eV of the Fermi level the density of states, per eV and atom and averaged over about 0.1 eV, is highest (1.25) at +1.20 eV. Within 1.5 eV of the Fermi level it is lowest (0.33) at −1.45 eV.", "The rest of the states lies in shells that aren't named, such as most elements' outer s, or in no orbital, as between the atoms. At the Fermi level it is so large that the named shells are a poor description. Most metals' empty p shells aren't projected on, so their neighbours' counts and shares take in part of that weight."]}, "run_times": {"this_property": ["Our DFT code, r²SCAN single point with density of states, 2 runs (14 atoms, 180 k-points, 1,089-point k-mesh for the density of states): 92 to 95 s each on 16 vCPUs (AMD EPYC).", "Of these, the runs added for the analysis of the shells (methods run: r²SCAN) used 25 vCPU-minutes.", "Of these, the runs added for the analysis of the Fermi level (methods run: r²SCAN) used 25 vCPU-minutes.", "A calculation may also rest on runs that weren't added for it."]}}